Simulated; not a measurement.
{"formula": "Mn3B7O13F", "space_group": "R3c", "property": "phonon spectrum", "method": {"name": "harmonic phonons by finite displacements in r²SCAN+U", "program": "The DFT code for the forces and phonopy 4.13 for the interpolation, with our own scripts for the force constants and sums", "known_error": "In our tests of r²SCAN on magnetic insulators, mostly with a U, the highest optical frequency at Γ, without any longitudinal shift, was typically 1% from the measured one and at worst 35% (17 crystals), and the entropy, which lacks the spins' part, up to 22% too low (4)."}, "notes": ["The force constants are from frozen waves at 6 distinct wavevectors, on a superlattice that is at least 17 Å across.", "Its magnetic state has less symmetry than its space group, as has any distortion that comes with it, which can split modes, and where it makes two kinds of one named point, the softer is listed.", "The LO–TO splitting is from Born charges and ε∞ found by perturbation theory with PBEsol+U, on the crystal as relaxed in PBEsol+U, with a U of 3.9 eV on Mn, so the longitudinal modes and the highest frequency are less sure than the rest.", "The optical frequencies at Γ are without the shift of the longitudinal modes.", "The sums over the modes are given whether or not the crystal survives to each temperature, and leave out anharmonicity, thermal expansion and the spins' part.", "An instability between the calculated wavevectors could be missed, as could a weak one to a uniform strain.", "The Debye temperature is that of a Debye spectrum with the same mean frequency, and can lie far from the usual one, which rests on the sound waves.", "The dispersion's lines are in the reciprocal axes of the conventional cell, and run from Γ up to the wave that doubles the primitive cell. A point with * is interpolated, which is least sure for the lowest branches, and can make a real mode imaginary. At ζ = 0 the longitudinal modes have their shift for that direction. The moments make some equivalent directions unlike. Each line is only one of those, and its indices don't say which. Only the lowest and the highest modes are listed, and … stands for the rest.", "Wavevectors q are in the reciprocal axes of the conventional cell.", "The remaining notes are on the crystal's structure and ground state.", "In our tests on oxides of divalent Mn or Ni, the gap in r²SCAN with a U was mostly too narrow, by up to 1.8 eV.", "r²SCAN+U can choose the wrong magnetic order, or give one to a crystal that really has none."], "caution": "The crystal's structure or ground state is in some doubt; see the notes after the results.", "structure": {"cell": {"a": 8.627, "c": 21.393}, "sites": [["Mn", "18b", 0.0559, 0.527, 0], ["B", "6a", 0, 0, 0.112], ["B", "18b", 0.0057, 0.4995, 0.2595], ["B", "18b", 0.0996, 0.2028, 0.4809], ["O", "6a", 0, 0, 0.4966], ["O", "18b", 0.0008, 0.1588, 0.6145], ["O", "18b", 0.0242, 0.2274, 0.9239], ["O", "18b", 0.0265, 0.4462, 0.6977], ["O", "18b", 0.0729, 0.3771, 0.1379], ["F", "6a", 0, 0, 0.3026]], "relaxed_in": "r²SCAN+U (U = 1.7 eV on Mn)", "starting_structure": "a guess, made by putting other elements into another crystal's structure, and relaxing or resizing it with learned potentials"}, "values": {"has_imaginary_modes": false, "highest_frequency_cm-1": 1414, "optical_frequencies_at_gamma_cm-1": [102, 102, 128, 128, 132, 151, 151, 152, 159, 161, 161, 162, 183, 183, 185, 188, 189, 202, 208, 208, 213, 215, 215, 216, 225, 232, 232, 246, 252, 273, 274, 278, 281, 282, 301, 301, 306, 327, 327, 342, 347, 347, 360, 365, 365, 380, 394, 394, 421, 421, 439, 440, 447, 447, 462, 462, 482, 485, 485, 516, 516, 518, 526, 536, 555, 555, 560, 582, 582, 586, 596, 596, 615, 615, 622, 627, 627, 629, 641, 667, 669, 669, 673, 706, 706, 723, 723, 733, 753, 753, 761, 780, 786, 786, 793, 793, 851, 851, 855, 874, 874, 916, 916, 932, 932, 936, 938, 938, 945, 950, 952, 962, 962, 978, 978, 978, 1020, 1020, 1038, 1042, 1042, 1061, 1062, 1062, 1080, 1080, 1088, 1105, 1111, 1111, 1133, 1152, 1152, 1177, 1177, 1177, 1181, 1381, 1381, 1390, 1390], "highest_longitudinal_frequency_at_gamma_cm-1": 1414, "frequencies_at_zone_boundary_cm-1": {"q = (0, 0, 3/2)": [87, 87, 88, 88, 124, 124, 139, 139, 139, 139, 168, 168, 169, 169, 173, 173, 183, 183, 212, 212, 212, 212, 212, 212, 234, 234, 248, 248, 250, 250, 250, 250, 272, 272, 273, 273, 274, 274, 289, 289, 290, 290, 330, 330, 353, 353, 353, 353, 404, 404, 404, 404, 422, 422, 449, 449, 456, 456, 456, 456, 508, 508, 508, 508, 522, 522, 534, 534, 534, 534, 557, 557, 610, 610, 610, 610, 611, 611, 647, 647, 653, 653, 671, 671, 671, 671, 722, 722, 722, 722, 756, 756, 763, 763, 763, 763, 816, 816, 823, 823, 823, 823, 893, 893, 893, 893, 934, 934, 934, 934, 945, 945, 959, 959, 959, 959, 960, 960, 1018, 1018, 1048, 1048, 1071, 1071, 1071, 1071, 1086, 1086, 1095, 1095, 1095, 1095, 1154, 1154, 1160, 1160, 1160, 1160, 1189, 1189, 1386, 1386, 1386, 1386], "q = (1/2, 0, 1/2)": [89, 89, 103, 103, 120, 120, 129, 129, 152, 153, 164, 165, 169, 169, 177, 177, 187, 187, 198, 198, 205, 205, 222, 223, 229, 230, 239, 239, 242, 243, 258, 258, 265, 265, 282, 282, 287, 288, 297, 297, 311, 311, 327, 327, 350, 350, 361, 361, 383, 383, 391, 391, 429, 429, 446, 446, 454, 454, 468, 468, 481, 481, 505, 505, 514, 514, 535, 535, 553, 553, 574, 574, 599, 599, 613, 613, 623, 623, 643, 643, 655, 655, 664, 664, 674, 674, 715, 715, 717, 717, 749, 749, 771, 771, 783, 783, 803, 803, 819, 819, 839, 839, 892, 892, 901, 901, 930, 930, 935, 935, 947, 947, 952, 952, 960, 960, 976, 976, 1014, 1014, 1038, 1038, 1050, 1050, 1067, 1067, 1085, 1085, 1100, 1100, 1105, 1105, 1147, 1147, 1154, 1154, 1162, 1162, 1196, 1196, 1386, 1386, 1401, 1401], "q = (0, 1/2, 1)": [89, 94, 101, 114, 114, 120, 127, 132, 151, 153, 155, 157, 163, 179, 182, 183, 189, 193, 198, 213, 217, 218, 221, 233, 234, 235, 241, 242, 249, 252, 254, 261, 265, 266, 279, 280, 281, 282, 289, 296, 302, 310, 312, 314, 342, 355, 361, 374, 383, 389, 390, 406, 415, 419, 426, 442, 442, 455, 459, 462, 476, 497, 499, 511, 518, 528, 529, 541, 547, 551, 570, 576, 588, 598, 598, 613, 633, 636, 640, 645, 654, 658, 658, 659, 678, 688, 706, 718, 729, 736, 738, 756, 759, 778, 780, 784, 789, 806, 824, 835, 842, 845, 853, 880, 900, 915, 930, 932, 934, 935, 944, 949, 950, 956, 959, 965, 968, 975, 1003, 1010, 1037, 1047, 1052, 1055, 1073, 1079, 1090, 1092, 1098, 1100, 1106, 1117, 1127, 1133, 1151, 1151, 1161, 1169, 1193, 1207, 1378, 1382, 1398, 1408]}, "dispersion_cm-1": {"(ζ, 0, 0)": {"ζ = 0": [0, 0, 0, 102, 102, 128, 128, 132, 151, 151, 153, 159, 161, 161, 162, 183, 183, 185, "…", 1181, 1208, 1381, 1390, 1390, 1414], "ζ = 3/4*": [84, 86, 99, 108, 118, 126, 129, 136, 138, 156, 160, 162, 166, 169, 172, "…", 1203, 1383, 1389, 1389, 1397], "ζ = 3/2": [89, 94, 101, 114, 114, 119, 127, 132, 151, 153, 155, 157, 163, 179, 182, 183, "…", 1207, 1378, 1382, 1398, 1408]}, "(ζ, ζ, 0)": {"ζ = 0": [0, 0, 0, 102, 102, 128, 128, 132, 151, 151, 153, 159, 161, 161, 162, 183, 183, 185, "…", 1181, 1208, 1381, 1390, 1390, 1414], "ζ = 1/3*": [93, 98, 105, 111, 116, 122, 133, 138, 147, 150, 160, 164, 169, 174, 179, "…", 1202, 1381, 1383, 1402, 1405], "ζ = 1/2": [89, 94, 101, 114, 114, 120, 127, 132, 151, 153, 155, 157, 163, 179, 182, "…", 1207, 1378, 1382, 1398, 1408]}, "(0, 0, ζ)": {"ζ = 0": [0, 0, 0, 102, 102, 128, 128, 132, 151, 151, 152, 159, 161, 161, 162, 183, 183, 185, "…", 1177, 1181, 1186, 1381, 1381, 1390, 1390], "ζ = 3/4*": [53, 53, 85, 99, 100, 130, 130, 131, 154, 154, 156, 161, 161, 163, 175, 175, 175, "…", 1173, 1183, 1188, 1383, 1383, 1389, 1389], "ζ = 3/2": [87, 87, 88, 88, 124, 124, 139, 139, 139, 139, 168, 168, 169, 169, 173, 173, 183, 183, 212, 212, 212, 212, 212, 212, 234, 234, 248, 248, 250, 250, "…", 1095, 1095, 1095, 1095, 1154, 1154, 1160, 1160, 1160, 1160, 1189, 1189, 1386, 1386, 1386, 1386]}}, "density_of_states": {"bin_width_cm-1": 100, "percent_of_modes": [2, 12, 14, 8, 8, 8, 8, 8, 5, 9, 8, 7, 1, 2, 1]}, "mean_frequency_cm-1": 613, "mean_frequency_by_element_cm-1": {"Mn": 190, "B": 871, "O": 601, "F": 241}, "debye_temperature_of_the_mean_frequency_K": 1176, "widest_gap_cm-1": 170, "branch_groups": [{"branches": 86, "range_cm-1": [0, 688], "kinetic_energy_percent": {"O": 57, "Mn": 21, "B": 15}}, {"branches": 20, "range_cm-1": [706, 922], "kinetic_energy_percent": {"O": 76, "B": 24}}, {"branches": 12, "range_cm-1": [928, 979], "kinetic_energy_percent": {"B": 52, "O": 48}}, {"branches": 2, "range_cm-1": [1003, 1023], "kinetic_energy_percent": {"B": 73, "O": 27}}, {"branches": 20, "range_cm-1": [1034, 1208], "kinetic_energy_percent": {"B": 67, "O": 32}}, {"branches": 4, "range_cm-1": [1378, 1414], "kinetic_energy_percent": {"B": 72, "O": 27}}], "zero_point_energy_meV_per_atom": 114.0, "vibrational_free_energy_meV_per_atom": {"50 K": 114, "100 K": 113, "200 K": 109, "298 K": 100, "600 K": 44, "1000 K": -77}, "vibrational_entropy_J_per_K_mol_atoms": {"50 K": 0.4, "100 K": 2.2, "200 K": 6.8, "298 K": 11.3, "600 K": 23.3, "1000 K": 34.4}, "isochoric_heat_capacity_J_per_K_mol_atoms": {"50 K": 1.2, "100 K": 4.2, "200 K": 9.5, "298 K": 13.6, "600 K": 20.3, "1000 K": 23.0}, "isochoric_specific_heat_at_298_K_J_per_g_K": 0.696, "mean_on_site_force_constant_N_per_m": {"Mn": 145, "B": 546, "O": 422, "F": 72}, "rms_displacement_along_one_axis_at_298_K_Å": {"Mn": 0.078, "B": 0.063, "O": 0.068, "F": 0.104}, "rms_displacement_along_one_axis_at_0_K_Å": {"Mn": 0.044, "B": 0.049, "O": 0.049, "F": 0.065}, "rms_displacement_by_axis_at_298_K_Å": {"Mn": {"c": 0.083, "perpendicular to c": 0.075}, "B": {"c": 0.067, "perpendicular to c": 0.061}, "O": {"c": 0.072, "perpendicular to c": 0.066}, "F": {"c": 0.122, "perpendicular to c": 0.093}}}, "ground_state": {"method": "r²SCAN+U", "program": "dft", "energy_above_hull_meV_per_atom": 0, "magnetic_order": "antiferromagnetic", "kind_of_order_is_decided_in_this_method": false}, "notes_on_the_results": {"notes": ["The zone's boundary is listed only where a wave doubles the cell. The softest mode there has 57% of its kinetic energy on Mn and 26% on O, and moves the atoms mostly perpendicular to c. Mn moves furthest.", "The forces are those of its calculated antiferromagnetic order at 0 K.", "The remaining notes are on the crystal's structure and ground state.", "The magnetic order is undecided, since the lowest states are too close to rank with confidence.", "The gap depends on the order: in r²SCAN+U and on the same k-points, another state, with a net moment of 5.0 μB per formula unit, has a gap that is 0.14 eV narrower."]}, "run_times": {"this_property": ["r²SCAN+U single point, 651 runs (spin-polarised): from 24 s (48 atoms, 32 k-points) to 4.5 min (96 atoms, 16 k-points) on 16 vCPUs, summing to 17 h.", "PBEsol+U single point, 2 runs (48 atoms, spin-polarised): 16 s (3×3×3 k-mesh) and 3.3 min (96 k-points) on 16 vCPUs.", "PBEsol+U relaxation (48 atoms, 3×3×3 k-mesh, spin-polarised, 5 steps): 62 s on 16 vCPUs (Intel Xeon).", "PBEsol+U single point with band energies, 3 runs (48 atoms, 96 k-points, spin-polarised): from 65 s (bands at 30 k-points) to 3.2 min (bands at 119 k-points) on 16 vCPUs, summing to 5.5 min.", "PBEsol+U DFPT permittivity and Born charges with their ground state (48 atoms, 24 k-points, further k-points of its own for the field's response, spin-polarised): 3.8 min on 16 vCPUs (Intel Xeon).", "phonopy, phonon spectrum and thermal properties from given force constants (48 atoms): 19 s on 4 vCPUs (AMD EPYC).", "phonopy, phonon density of states from given force constants (48 atoms): 8 s on 4 vCPUs (AMD EPYC).", "phonopy, phonon dispersion from given force constants (48 atoms): 2 s on 4 vCPUs (AMD EPYC).", "Together these used 276 vCPU-hours."]}}